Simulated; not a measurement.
{"formula": "V2(HPO4)3(PO4)", "space_group": "P1", "property": "electric field gradients and quadrupole couplings", "method": {"name": "r²SCAN+U (U = 1 eV on V)", "program": "dft", "known_error": "In our tests on 74 crystals, none a known magnet or with a U, 83 quadrupole couplings lay typically 10% from the measured ones, but small ones can be far off, and in four salts with nearly degenerate d orbitals Fe's Mössbauer splittings were mostly 1.6 to 3 times too large."}, "notes": ["The gradients are for atoms at rest. Vzz is the tensor's principal value of largest size. A coupling is the size of eQVzz/h, for the isotope's tabulated quadrupole moment Q (Stone, IAEA, INDC(NDS)-0833, 2021). A site's number counts its element's sites in the structure's order.", "The gradients are those of the magnetic state, whose order, uneven filling of the orbitals or slight distortion can give a site a gradient or an asymmetry that the structure's symmetry forbids. Where it makes a site's atoms differ, the largest is given. An NQR line leaves out the hyperfine field of that order, which would split it.", "Our tests had no ²H. Where water or a CH₃, NH₃ or NH₄ group turns, a measured coupling is an average, and can be far smaller.", "The remaining notes are on the crystal's structure and ground state.", "r²SCAN+U can choose the wrong magnetic order, or give one to a crystal that really has none.", "A U can give moments to a compound with one d electron that really has none, as it does the metal SrVO₃, and VO₂, whose ions really pair."], "caution": "Some of these results are doubtful; see the notes after them.", "structure": {"cell": {"a": 4.857, "b": 7.073, "c": 7.942, "alpha": 89.91, "beta": 90.37, "gamma": 104.14}, "sites": [["V", "1a", 0, 0, 0], ["V", "1a", 0.4976, 0.5041, 0.4959], ["H", "1a", 0.3366, 0.0726, 0.5961], ["H", "1a", 0.6533, 0.9361, 0.3956], ["H", "1a", 0.9566, 0.489, 0.9826], ["P", "1a", 0.1137, 0.7654, 0.655], ["P", "1a", 0.3813, 0.7297, 0.147], ["P", "1a", 0.6137, 0.2667, 0.8436], ["P", "1a", 0.8818, 0.2425, 0.3375], ["O", "1a", 0.0537, 0.8306, 0.8322], ["O", "1a", 0.1567, 0.3489, 0.4272], ["O", "1a", 0.1894, 0.8796, 0.1518], ["O", "1a", 0.2307, 0.5455, 0.0649], ["O", "1a", 0.2303, 0.9477, 0.5464], ["O", "1a", 0.3118, 0.6304, 0.665], ["O", "1a", 0.3453, 0.1694, 0.9437], ["O", "1a", 0.473, 0.7096, 0.3311], ["O", "1a", 0.5205, 0.2968, 0.6627], ["O", "1a", 0.6565, 0.8371, 0.0527], ["O", "1a", 0.6849, 0.3784, 0.3267], ["O", "1a", 0.7615, 0.0602, 0.4456], ["O", "1a", 0.7602, 0.4615, 0.9227], ["O", "1a", 0.8128, 0.1272, 0.8393], ["O", "1a", 0.8385, 0.6574, 0.5666], ["O", "1a", 0.9438, 0.1766, 0.1609]], "relaxed_in": "r²SCAN+U (U = 1 eV on V)", "starting_structure": "a calculated one from the Alexandria database"}, "values": {"sites": {"V1": {"Vzz_1e21_V_per_m2": 1.49, "asymmetry": 0.79, "Vzz_axis": "at 74° to its shortest bond (to O)", "isotope": "51V", "quadrupole_coupling_size_MHz": 1.87, "highest_NQR_line_MHz": 0.374}, "V2": {"Vzz_1e21_V_per_m2": 5.49, "asymmetry": 0.69, "Vzz_axis": "at 23° to its shortest bond (to O)", "isotope": "51V", "quadrupole_coupling_size_MHz": 6.91, "highest_NQR_line_MHz": 1.41}, "H1": {"Vzz_1e21_V_per_m2": 3.13, "asymmetry": 0.11, "isotope": "2H", "quadrupole_coupling_size_MHz": 0.216, "highest_NQR_line_MHz": 0.168}, "H2": {"Vzz_1e21_V_per_m2": 3.14, "asymmetry": 0.11, "isotope": "2H", "quadrupole_coupling_size_MHz": 0.217, "highest_NQR_line_MHz": 0.169}, "H3": {"Vzz_1e21_V_per_m2": 1.84, "asymmetry": 0.12, "isotope": "2H", "quadrupole_coupling_size_MHz": 0.127, "highest_NQR_line_MHz": 0.099}, "P1": {"Vzz_1e21_V_per_m2": -2.72, "asymmetry": 0.67}, "P2": {"Vzz_1e21_V_per_m2": -4.61, "asymmetry": 0.53}, "P3": {"Vzz_1e21_V_per_m2": 1.74, "asymmetry": 0.95}, "P4": {"Vzz_1e21_V_per_m2": -2.74, "asymmetry": 0.69}, "O1": {"Vzz_1e21_V_per_m2": 10.4, "asymmetry": 0.09, "isotope": "17O", "quadrupole_coupling_size_MHz": 6.46, "highest_NQR_line_MHz": 1.93}, "O2": {"Vzz_1e21_V_per_m2": 9.8, "asymmetry": 0.02, "isotope": "17O", "quadrupole_coupling_size_MHz": 6.06, "highest_NQR_line_MHz": 1.82}, "O3": {"Vzz_1e21_V_per_m2": 9.29, "asymmetry": 0.22, "isotope": "17O", "quadrupole_coupling_size_MHz": 5.75, "highest_NQR_line_MHz": 1.71}, "O4": {"Vzz_1e21_V_per_m2": 8.24, "asymmetry": 0.18, "isotope": "17O", "quadrupole_coupling_size_MHz": 5.1, "highest_NQR_line_MHz": 1.52}, "O5": {"Vzz_1e21_V_per_m2": 13.3, "asymmetry": 0.67, "isotope": "17O", "quadrupole_coupling_size_MHz": 8.22, "highest_NQR_line_MHz": 2.3}, "O6": {"Vzz_1e21_V_per_m2": 9.46, "asymmetry": 0.2, "isotope": "17O", "quadrupole_coupling_size_MHz": 5.86, "highest_NQR_line_MHz": 1.74}, "O7": {"Vzz_1e21_V_per_m2": 10.4, "asymmetry": 0.08, "isotope": "17O", "quadrupole_coupling_size_MHz": 6.41, "highest_NQR_line_MHz": 1.92}, "O8": {"Vzz_1e21_V_per_m2": 9.71, "asymmetry": 0.44, "isotope": "17O", "quadrupole_coupling_size_MHz": 6.01, "highest_NQR_line_MHz": 1.74}, "O9": {"Vzz_1e21_V_per_m2": 9.95, "asymmetry": 0.43, "isotope": "17O", "quadrupole_coupling_size_MHz": 6.16, "highest_NQR_line_MHz": 1.79}, "O10": {"Vzz_1e21_V_per_m2": 10.0, "asymmetry": 0.06, "isotope": "17O", "quadrupole_coupling_size_MHz": 6.22, "highest_NQR_line_MHz": 1.86}, "O11": {"Vzz_1e21_V_per_m2": 9.46, "asymmetry": 0.21, "isotope": "17O", "quadrupole_coupling_size_MHz": 5.85, "highest_NQR_line_MHz": 1.74}, "O12": {"Vzz_1e21_V_per_m2": 13.3, "asymmetry": 0.66, "isotope": "17O", "quadrupole_coupling_size_MHz": 8.26, "highest_NQR_line_MHz": 2.31}, "O13": {"Vzz_1e21_V_per_m2": 11.9, "asymmetry": 0.47, "isotope": "17O", "quadrupole_coupling_size_MHz": 7.35, "highest_NQR_line_MHz": 2.12}, "O14": {"Vzz_1e21_V_per_m2": 9.79, "asymmetry": 0.19, "isotope": "17O", "quadrupole_coupling_size_MHz": 6.06, "highest_NQR_line_MHz": 1.8}, "O15": {"Vzz_1e21_V_per_m2": 9.8, "asymmetry": 0.03, "isotope": "17O", "quadrupole_coupling_size_MHz": 6.07, "highest_NQR_line_MHz": 1.82}, "O16": {"Vzz_1e21_V_per_m2": 10.5, "asymmetry": 0.1, "isotope": "17O", "quadrupole_coupling_size_MHz": 6.52, "highest_NQR_line_MHz": 1.95}}}, "ground_state": {"method": "r²SCAN+U", "program": "dft", "energy_above_hull_meV_per_atom": 46, "magnetic_order": "ferromagnetic", "kind_of_order_is_decided_in_this_method": false}, "notes_on_the_results": {"notes": ["By Löwdin's projections, V1's d orbitals hold 3.04 electrons, and dxy + dx²−y² − (dxz + dyz)/2 − dz² is +0.06, with z along the axis of Vzz; V2's d orbitals hold 3.03 electrons, and dxy + dx²−y² − (dxz + dyz)/2 − dz² is +0.56, with z along the axis of Vzz. These counts move charge from anions to cations, so they compare only between sites with like neighbours, and to about 0.03 electron. A positive imbalance makes Vzz more positive, but uneven p orbitals, which aren't counted, often outweigh it.", "Where the asymmetry is near 1, Vzz's sign and axis say little.", "The remaining notes are on the crystal's structure and ground state.", "The magnetic order is undecided, since the lowest states are too close to rank with confidence.", "The gap depends on the order: in r²SCAN+U and on the same k-points, another state, with opposed spins and no net moment, has a gap that is 0.07 eV wider.", "The electrons with a U may settle in several states, and this is the lowest that a search found in this cell."]}, "run_times": {"this_property": ["r²SCAN+U single point with electric field gradients (25 atoms, 160 k-points, spin-polarised): 2.3 min on 16 vCPUs (Intel Xeon).", "r²SCAN+U single point (25 atoms, 160 k-points, spin-polarised): 2.5 min on 16 vCPUs (Intel Xeon).", "Together these used 77 vCPU-minutes."]}}